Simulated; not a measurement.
{"formula": "SrCO3", "space_group": "Pnma", "property": "relaxed structure and ground state", "method": {"name": "LAK", "program": "VASP 6.6.1", "in_general": "The crystal is relaxed with density functional theory in VASP, a plane-wave PAW code, using LAK, a meta-GGA functional, with spin. DFT starts from a learned potential's guess (PET-MAD or PET-OMat) where that lies near the starting structure, and from the starting structure too where the guess goes far. A few collinear magnetic orders are tried wherever a moment survives, and the relaxation keeps the starting symmetry unless such an order lowers it. All this is at 0 K, for perfectly ordered crystals, without zero-point energy, spin–orbit coupling, a Hubbard U or long-range dispersion forces. VASP gives the energies, forces and stresses, and our own optimiser moves the atoms and the cell, with the stress corrected for the finite cutoff."}, "values": {"volume_Å3_per_atom": 13.09, "density_g_per_cm3": 3.75, "formation_energy_eV_per_atom": -2.479, "band_gap_eV": 5.14, "least_direct_gap_eV": 5.16, "magnetic_order": "none"}, "structure": {"cell": {"a": 6.036, "b": 5.122, "c": 8.468}, "sites": [["Sr", "4c", 0.2439, 0.25, 0.0835], ["C", "4c", 0.0852, 0.25, 0.7421], ["O", "4c", 0.0948, 0.25, 0.5901], ["O", "8d", 0.0856, 0.032, 0.8186]], "relaxed_in": "LAK", "starting_structure": "a measured one from the Crystallography Open Database", "before_relaxation": {"space_group": "Pnma", "cell": {"a": 6.02, "b": 5.093, "c": 8.376}, "sites": [["Sr", "4c", 0.2417, 0.25, 0.0841], ["C", "4c", 0.08, 0.25, 0.742], ["O", "4c", 0.095, 0.25, 0.587], ["O", "8d", 0.088, 0.031, 0.819]]}}, "measured": ["Measured at an unlisted temperature: a = 6.020 Å, b = 5.093 Å and c = 8.376 Å (Pannhorst and Löhn, Zeitschrift für Kristallographie 131, 455, 1970; COD 9008198). The relaxed volume is 1.9% larger. In the measured cell, the relaxed fractional coordinates put every atom within 0.04 Å of its measured place."], "notes_on_the_results": {"notes": ["Relaxed SrCO₃: space group Pnma, 20 atoms in the primitive cell, 13.09 Å³ per atom, 3.75 g/cm³", "Neighbours: Sr has 9 O at 2.58 to 2.74 Å. C has 3 O at 1.29 Å. O1 has 1 C at 1.29 Å and 3 Sr (1 at 2.58 and 2 at 2.74 Å). O2 has 1 C at 1.29 Å and 3 Sr (1 at 2.59, 1 at 2.67 and 1 at 2.68 Å). The shortest Sr–C distance is 3.05 Å.", "Formation energy: −2.479 eV per atom, from fcc Sr (space group Fm-3m), graphite (space group P6_3/mmc) and O₂ molecules.", "Magnetism: no moments survive from a start with parallel spins.", "Band gap (LAK): 5.14 eV, indirect, from the zone-boundary point k = (0.5, 0, 0) to Γ. The least direct gap is 5.16 eV, at Γ. Here k is in the reciprocal axes of the conventional cell."]}, "run_times": {"this_calculation": ["VASP, LAK single point, 2 runs (20 atoms): 5.2 min (24 k-points, spin-polarised, light settings) and 6.7 min (90 k-points) on 4 vCPUs (AMD EPYC).", "The learned potential PET-OMat, finite-difference Hessian to precondition DFT's relaxation (20 atoms): 14 s on 4 vCPUs (Intel Xeon).", "VASP, LAK relaxation (20 atoms, 24 k-points, 5 steps): 5.5 min on 16 vCPUs (AMD EPYC).", "VASP, LAK single point with band energies (20 atoms, 36 k-points, bands at 86 k-points): 11 min on 16 vCPUs (AMD EPYC).", "Together these used 5.2 vCPU-hours."]}}